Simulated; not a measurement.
{"formula": "B3AsO6", "space_group": "C2", "property": "refractive index and optical absorption", "method": {"name": "r²SCAN by independent particles, moved to HSE06's gap, without excitons, local fields, phonons or spin–orbit coupling", "program": "dft", "known_error": "In our tests on 54 crystals with direct gaps over 1.2 eV, it missed the refractive index measured below the gap by 3% on average, while Abbe numbers were about a quarter too high, and absorption near the edge was often only half the measured."}, "notes": ["The onsets share the error of HSE06's gap. In our tests on 19 crystals other than halides to which it gave over 6 eV, HSE06 missed the measured gap, mostly an edge of absorption, by 0.65 eV on average, and was usually too narrow.", "Coordinates of k are in the reciprocal axes of the conventional cell.", "The remaining notes are on the crystal's structure and ground state.", "The gap in r²SCAN is typically 20 to 30% too narrow, by our tests."], "values": {"refractive_index_at_long_wavelengths": 1.73, "electronic_permittivity": 3.0, "refractive_index_at_589_nm": 1.75, "refractive_index_at_589_nm_by_polarisation": {"along b": 1.67, "at 40° from a": 1.72, "at 25° from c": 1.87}, "birefringence_at_long_wavelengths": 0.187, "birefringence_at_589_nm": 0.202, "abbe_number": 48, "onset_of_direct_absorption_at_1_per_μm_eV": 6.47, "onset_above_band_gap_eV": 0.32, "onset_of_direct_absorption_at_10_per_μm_eV": 6.57, "direct_absorption_at_589_nm_per_μm": 0, "efficiency_of_an_ideal_solar_cell_0.5_μm_thick_by_direct_absorption_percent": 0.0}, "structure": {"cell": {"a": 6.969, "b": 5.096, "c": 6.286, "beta": 105.82}, "sites": [["B", "2a", 0, 0, 0], ["B", "4c", 0.2457, 0.8395, 0.797], ["As", "2b", 0, 0.2132, 0.5], ["O", "4c", 0.0913, 0.1767, 0.1933], ["O", "4c", 0.1522, 0.8361, 0.9561], ["O", "4c", 0.1929, 0.9848, 0.6058]], "relaxed_in": "r²SCAN", "starting_structure": "a calculated one from the Alexandria database"}, "ground_state": {"method": "r²SCAN", "program": "dft", "energy_above_hull_meV_per_atom": 8, "magnetic_order": "none"}, "notes_on_the_results": {"notes": ["Every transition is moved up by 0.99 eV, which makes the least direct gap 6.47 eV, as in HSE06. The band gap in HSE06 is 6.15 eV, and without phonons nothing is absorbed between the two.", "The transition across r²SCAN's least direct gap, at the zone-boundary point k = (0, 0, 0.5), is allowed: its Kane energy 2|p|²/m is 3.61 eV, as a mean over polarisations.", "Some polarisation reaches 1 per μm at 6.47 eV, and at 6.75 eV all of them do, a spread of 0.28 eV. The first polarisation lies at 6° from c and the last along b, 90° apart.", "Up to 13 eV, the mean ε₂, smoothed, has 5 peaks, of which the lowest in energy and the most prominent are 4.2 at 7.0 eV, 3.2 at 7.8 eV, 3.1 at 8.7 eV and 3.0 at 9.5 eV."]}, "run_times": {"this_property": ["HSE06 single point with band energies (10 atoms, 48 k-points, bands at 4 k-points): 9 s on 16 vCPUs (AMD EPYC).", "r²SCAN single point with independent-particle optics, 2 runs (10 atoms, 192 k-points): 19 s (1 k-point for the optics, 18 empty bands) and 6.3 min (26 empty bands) on 4 vCPUs (AMD EPYC).", "Together these used 29 vCPU-minutes."]}}